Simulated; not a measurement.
{"formula": "Y4NiPd", "space_group": "C2/c", "property": "Bader charges", "method": {"name": "r²SCAN, with Bader's analysis of the density", "program": "our DFT code", "known_error": "In our tests on over 100 crystals, our DFT code's and VASP's mean charges of an element differed by 0.01 e in the median, and by about 0.3 e at most, in perchlorates, where our DFT code's match a calculation with all the electrons."}, "notes": ["Sites are numbered by element in the order of the structure's list, and are given only where an element's atoms differ by 0.05 e or more.", "A Bader charge is not an oxidation state: in a salt it's usually smaller, and in an alloy it also counts how the atoms share the space.", "Our own script averages the atoms' charges, and gives any maximum of the density on a bond between two like atoms of a non-metal or metalloid to those atoms.", "Electrons between the atoms, as in an electride, count as an atom's unless the density has a maximum there."], "values": {"mean_charges_e": {"Y": 1.21, "Ni": -2.26, "Pd": -2.59}, "charges_of_unlike_sites_e": {"Y1": 1.3, "Y2": 1.12}, "mean_basin_volumes_Å3": {"Y": 21.5, "Ni": 28.6, "Pd": 38.7}}, "structure": {"cell": {"a": 8.877, "b": 13.378, "c": 6.302, "beta": 124.93}, "sites": [["Y", "8f", 0.1288, 0.1806, 0.1043], ["Y", "8f", 0.21, 0.4388, 0.2802], ["Ni", "4e", 0, 0.9983, 0.25], ["Pd", "4e", 0, 0.6354, 0.25]], "relaxed_in": "r²SCAN", "starting_structure": "a calculated one from the Alexandria database"}, "ground_state": {"method": "r²SCAN", "program": "our DFT code", "energy_above_hull_meV_per_atom": 75, "magnetic_order": "none"}, "run_times": {"this_property": ["Our DFT code, r²SCAN single point with Bader charges (12 atoms, 324 k-points): 35 s on 16 vCPUs (Intel Xeon)."]}}